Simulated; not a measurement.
{"fragment": "CCH2OH", "formula": "C2H3O", "face": "Ru(0001)", "about": "Part of a network of reactions for the thermal atomic layer deposition of Ru on itself. The slab was cut from the crystal at rev-vdW-DF2's lattice (a = 2.711, c = 4.276 Å), and is 6.4 Å thick, with its lowest 50% of atoms held. In rev-vdW-DF2's tests of this slab with Cl, CO and an adatom, a finer k-mesh than the energies' moved an energy of adsorption by up to 0.01 eV (0.5%), a wider cell (where the site was the same) by 0.01 eV (0.6%), and more held layers by 0.07 eV (3.3%), where the percentages are of those energies' mean size.", "method": "Plane-wave PAW DFT. rev-vdW-DF2 made the structures and vibrations, from starts that learned potentials proposed, and r²SCAN+rVV10, optB88-vdW and RPBE are single points on those structures. optB88-vdW is close kin to rev-vdW-DF2, so their agreement shows little, and RPBE has no dispersion, so it binds large fragments too weakly. A star marks what is adsorbed. Each fragment is alone in its cell on a clean face, where a film that grows is crowded and rough. Energies are electronic, with no zero-point energy unless they say so. The slab is Ru64, with its lowest 32 atoms held, in a cell of 1.02 nm² by 22.5 Å, with a dipole correction. Its k-mesh is 2×2 shifted for structures and 3×3 shifted for energies, which are extrapolated from a Gaussian smearing of 0.2 eV. Each energy had a search for lower electronic states. rev-vdW-DF2's also tested for a magnet, and the other methods have spin only where it found one. Free molecules and solids were relaxed in rev-vdW-DF2 too, in cells and meshes of their own, and each method has one cutoff for them and the slab. Atoms count as bonded within 1.22 times the sum of their covalent radii plus 0.1 Å, and hollows of different stacking aren't told apart. Wavenumbers are with the slab held still, so by the reduced mass the stretch of a bond to one of its atoms is too low, by up to about half where that atom is much the lighter.", "search": "The learned potential PET-MAD relaxed 112 starts, which were made by docking it at random sites. It then tried 64 changes to the lowest. Another learned potential relaxed 144 more starts. DFT relaxed 4 of the proposed structures.", "known_errors": ["Against 9 binding energies of H, O and small molecules on Ru, Rh and Ir, derived from measurements, the mean absolute error was 0.33 eV (29% of the mean size) in rev-vdW-DF2, 0.49 (43%) in r²SCAN+rVV10, 0.33 (29%) in optB88-vdW and 0.29 (25%) in RPBE. In rev-vdW-DF2, all of them were too strong. RPBE's error is mostly that of NH₃ and two alkanes, which it binds too weakly or not at all. In rev-vdW-DF2, 7 differences between them of over 0.2 eV (0.61 on average) were 25% off, and 100% had the right sign. So rev-vdW-DF2 missed our pass mark (0.2 eV and 25%, with differences under 50% off and 85% right in sign). Trends between faces are barely tested. No measured case had a halogen, a precursor or a large ligand, or was on Mo or a compound.", "A random 75 early fragments were searched again, about three times as hard and from another seed. In rev-vdW-DF2 that found a state over 0.1 eV lower (3% of a mean formation energy) in 6 of them, by at most 0.8 eV. The larger ones among them had had about 50 to 65 starts on PET-MAD, where later ones have 112."], "first_starts_that_became_something_else_on_PET-MAD": {"CHCHOH*": 4, "CCHOH* + H*": 1}, "formation_energy_eV": {"reaction": "2 CH4(g) + H2O(g) → CCH2OH* + 3.5 H2(g)", "rev-vdW-DF2": 1.68, "r²SCAN+rVV10": 1.78, "optB88-vdW": 1.71, "RPBE": 2.78, "range": "1.10 eV, 55% of their mean size (0.10 eV without RPBE)", "signs": "agree"}, "in_rev-vdW-DF2": {"bonded": "C to 3 Ru; O to 1 Ru", "bonds_to_the_slab_Å": {"C1–Ru(s)": [1.99, 1.99, 2.07], "O5–Ru(s)": [2.39]}, "own_bonds_Å": {"C1–C2": 1.5, "C2–H3": 1.1, "C2–H4": 1.1, "C2–O5": 1.47, "O5–H6": 0.98}, "bader_charge_e": -0.47, "bader_charges_e": {"C1": -0.54, "C2": 0.42, "H3": 0.04, "H4": 0.06, "O5": -1.0, "H6": 0.55}, "work_function_eV": {"clean": 5.3, "with_it": 4.73}, "d_band_centre_of_the_bonded_atoms_when_clean_eV": -1.46, "largest_move_of_a_slab_atom_Å": 0.14, "wavenumbers_cm-1": "79 124 155 232 395 461 478 598 857 911 1076 1087 1267 1272 1413 2944 3000 3511", "poses_and_their_eV_above_it_on_the_structures_mesh": [["C to 3 Ru; O to 1 Ru", 0.0], ["C to 3 Ru", 0.03], ["C to 3 Ru", 0.13]], "structure_Å": "C1 0.00 0.00 1.21; C2 -0.43 -0.26 2.62; H3 0.32 -0.79 3.23; H4 -0.73 0.66 3.15; O5 -1.65 -1.07 2.49; H6 -1.40 -2.02 2.52; Ru(s) -1.52 -0.88 0.11; Ru(s) -0.08 1.62 0.07; Ru(s) 1.36 -0.88 0.06"}, "run_times": ["a search for a fragment's poses with the learned potential PET-MAD (70 atoms): 384 s on 16 vCPUs (AMD EPYC).", "relaxations with a learned potential, and not DFT (70 atoms): 7 s on one shared H100.", "rev-vdW-DF2 relaxation of a slab, 5 runs (64 to 70 atoms): 29 to 176 s each on 16 vCPUs (AMD EPYC).", "rev-vdW-DF2 single point on a slab, with a search for lower electronic states, 4 runs (64 to 70 atoms): 16 to 331 s each on 16 vCPUs (AMD EPYC).", "r²SCAN+rVV10 single point on a slab, with a search for lower electronic states, 2 runs (64 to 70 atoms): 130 to 236 s each on 16 vCPUs (AMD EPYC).", "optB88-vdW single point on a slab, with a search for lower electronic states, 2 runs (64 to 70 atoms): 32 to 76 s each on 16 vCPUs (AMD EPYC).", "RPBE single point on a slab, with a search for lower electronic states, 2 runs (64 to 70 atoms): 24 to 62 s each on 16 vCPUs (AMD EPYC).", "rev-vdW-DF2 force constants of an adsorbate by finite differences in the DFT code (70 atoms): 522 s on 16 vCPUs (AMD EPYC)."]}